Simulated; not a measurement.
{"formula": "RbPbCuCl4", "space_group": "P2_1/m", "property": "orbital make-up of the electronic states", "method": {"name": "r²SCAN+rVV10, with Löwdin's projections of the states", "program": "our DFT code", "known_error": "In our tests on 61 crystals, our DFT code and VASP agreed within 0.05 eV on a centre and 1 point on a share nine times in ten, but another choice of orbitals often changes a share by 10 to 60% of itself, and typically moves a centre by 0.1 eV, or by 0.3 for an early metal's d and 0.7 for a metal's p."}, "notes": ["Our DFT code projects the states on free atoms' orbitals, made orthogonal by Löwdin's method, and our own script averages over energy, so counts and shares are approximate.", "A shell's centre is the mean energy of the middle 80% of its filled states, over all its element's atoms, and its marks are the means around their 10% and 90% points. Its count includes its share of the bonds, so a formally empty shell has one too.", "Energies are from the valence-band top, and states are counted down to −12 eV, or −17 for Rb 4p, Pb 6s, Pb 6p and Cl 3p. A shell may have gaps between its marks, so its centre is a mean and needn't be a level. Weight in a distant band can pull a mark far out, and the centre too.", "The shares of the highest filled and the lowest empty state are means over any states that are degenerate with them. Those within 0.3 eV can differ, since a flatter band nearby can outweigh that state.", "The rest of the states lies in shells that aren't named, such as most elements' outer s, or in no orbital, as between the atoms. Most metals' empty p shells aren't projected on, so their neighbours' counts and shares take in part of that weight.", "These states are calculated without spin–orbit coupling, which would split Pb 6p and Rb 4p.", "The remaining notes are on the crystal's structure and ground state.", "r²SCAN binds monovalent Cu in halides too weakly against divalent Cu and the metal, by 0.3 to 0.5 eV for each Cu atom in our tests against measurement. So it makes the real CuCl, CuBr and CuI unstable, and halides with less Cu too stable.", "r²SCAN+rVV10 puts Cu's and Ag's filled d levels too high, so such a compound's gap is typically 1 to 2 eV too narrow, and can close.", "With spin–orbit coupling a gap in r²SCAN+rVV10 is usually too narrow, so it needn't be nearer the real one than the gap without."], "values": {"filled_shells": {"Rb 4p": {"electrons_per_atom": 6.0, "centre_eV": -10.41, "lower_mark_eV": -10.5, "upper_mark_eV": -10.3}, "Pb 6s": {"electrons_per_atom": 2.0, "centre_eV": -7.4, "lower_mark_eV": -8.4, "upper_mark_eV": -2.1}, "Pb 6p": {"electrons_per_atom": 1.3, "centre_eV": null, "lower_mark_eV": null, "upper_mark_eV": -2.1}, "Cu 3d": {"electrons_per_atom": 9.8, "centre_eV": -0.76, "lower_mark_eV": -3.3, "upper_mark_eV": -0.1}, "Cl 3p": {"electrons_per_atom": 5.6, "centre_eV": -3.32, "lower_mark_eV": -4.7, "upper_mark_eV": -1.6}}, "shares_within_0.3_eV_of_the_valence_band_top_percent": {"Cu 3d": 71, "Cl 3p": 24, "Pb 6p": 1, "the rest": 3}, "shares_within_0.3_eV_of_the_conduction_band_bottom_percent": {"Pb 6p": 69, "Cl 3p": 15, "Cu 3d": 3, "the rest": 12}, "shares_of_the_highest_filled_state_percent": {"Cu 3d": 67, "Cl 3p": 28, "Pb 6p": 2, "Pb 6s": 1, "the rest": 3}, "shares_of_the_lowest_empty_state_percent": {"Pb 6p": 69, "Cl 3p": 12, "Cu 3d": 5, "the rest": 13}}, "structure": {"cell": {"a": 6.218, "b": 6.873, "c": 9.192, "beta": 111.85}, "sites": [["Rb", "2e", 0.2578, 0.25, 0.4426], ["Pb", "2e", 0.2776, 0.25, 0.9483], ["Cu", "2e", 0.7671, 0.25, 0.823], ["Cl", "2e", 0.8782, 0.25, 0.6209], ["Cl", "2e", 0.9172, 0.25, 0.0849], ["Cl", "4f", 0.4802, 0.5048, 0.7766]], "relaxed_in": "r²SCAN+rVV10", "starting_structure": "a calculated one from the Alexandria database"}, "ground_state": {"method": "r²SCAN+rVV10", "program": "our DFT code", "energy_above_hull_meV_per_atom": 29, "magnetic_order": "none"}, "notes_on_the_results": {"notes": ["Part of Pb 6p lies far down, among the s bands, which pull its lower mark down to −15.5 eV, and can pull its centre too, which comes out at −5.32 eV, so neither is given as a value.", "The highest energy at which Rb 4p holds most of the states is −10.33 eV, and the next band begins 2.00 eV above that."]}, "run_times": {"this_property": ["Our DFT code, r²SCAN+rVV10 single point with density of states (14 atoms, 60 k-points, 560-point k-mesh for the density of states): 69 s on 16 vCPUs (Intel Xeon)."]}}